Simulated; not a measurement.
{"formula": "Ba2HoTaO6", "space_group": "I4/m", "property": "infrared spectrum", "method": {"name": "r²SCAN, from the harmonic vibrations at Γ and the Born charges", "program": "our DFT code", "known_error": "In our tests of r²SCAN on 200 measured infrared and Raman lines of 41 crystals, half of the frequencies were within 1.6% and nine in ten within 7%, soft ones worst, but no intensity was compared with a measurement; none of those tests used our PAW files with 4f in the core."}, "notes": ["By symmetry, the optical modes are 3Ag + 3Bg + 3Eg, seen in Raman spectra alone; 4Au + 5Eu, seen in infrared spectra alone; and Bu, seen in neither.", "Only a few kinds of bond are examined in naming a mode's motion, so it may also stretch others.", "The lines are at their harmonic, transverse frequencies. Stability away from Γ wasn't calculated. Intensities are areas, averaged over directions and for a mole of the formula as it's written. A relative one has the largest as 100, and is null where symmetry forbids the line. Brackets give the direction of the field that is absorbed. Only the main shares of the kinetic energy are given.", "The values leave out spin–orbit coupling.", "The remaining notes are on the crystal's structure and ground state.", "Ho is calculated as trivalent, with its 4f electrons held in the core, so their moment and levels are left out. Its PAW file is pslibrary's, regenerated with an added f projector that was set by agreement with VASP.", "The gap in r²SCAN is usually too narrow, but the 4f levels that are left out, above all Pr's and Tb's, can really lie inside a wide gap, and make the real one narrower still.", "With spin–orbit coupling a gap in r²SCAN is usually too narrow, so it needn't be nearer the real one than the gap without.", "The ground state's values with spin–orbit coupling are our DFT code's without it, plus the changes that VASP finds in r²SCAN, since our DFT code can't add it with our PAW files that hold 4f electrons in the core."], "caution": "Some of these results are doubtful; see the notes after them.", "structure": {"cell": {"a": 5.954, "c": 8.454}, "sites": [["Ba", "4d", 0, 0.5, 0.25], ["Ho", "2a", 0, 0, 0], ["Ta", "2b", 0, 0, 0.5], ["O", "4e", 0, 0, 0.2638], ["O", "8h", 0.2423, 0.2856, 0]], "relaxed_in": "r²SCAN", "starting_structure": "a calculated one from the Materials Project"}, "values": {"infrared_active_lines": 9, "strongest_line_cm-1": 527, "its_intensity_km_per_mol": 2749, "total_intensity_km_per_mol": 11488, "highest_polar_longitudinal_frequency_cm-1": 690, "lines": [{"frequency_cm-1": 24, "symmetry": "Eg", "relative_intensity": null, "raman_active": true, "kinetic_energy": "O 99%"}, {"frequency_cm-1": 97, "symmetry": "Ag", "relative_intensity": null, "raman_active": true, "kinetic_energy": "O 100%"}, {"frequency_cm-1": 101, "symmetry": "Eu (⊥ c)", "relative_intensity": 31, "raman_active": false, "kinetic_energy": "Ba 59%, O 20%"}, {"frequency_cm-1": 101, "symmetry": "Eg", "relative_intensity": null, "raman_active": true, "kinetic_energy": "Ba 98%"}, {"frequency_cm-1": 104, "symmetry": "Bg", "relative_intensity": null, "raman_active": true, "kinetic_energy": "Ba 99%"}, {"frequency_cm-1": 106, "symmetry": "Au (∥ c)", "relative_intensity": 14, "raman_active": false, "kinetic_energy": "Ba 60%, O 18%"}, {"frequency_cm-1": 173, "symmetry": "Eu (⊥ c)", "relative_intensity": 71, "raman_active": false, "kinetic_energy": "Ho 57%, O 38%"}, {"frequency_cm-1": 176, "symmetry": "Au (∥ c)", "relative_intensity": 40, "raman_active": false, "kinetic_energy": "Ho 59%, O 37%"}, {"frequency_cm-1": 205, "symmetry": "Eu (⊥ c)", "relative_intensity": 4, "raman_active": false, "kinetic_energy": "O 97%"}, {"frequency_cm-1": 211, "symmetry": "Bu", "relative_intensity": null, "raman_active": false, "kinetic_energy": "O 100%"}, {"frequency_cm-1": 245, "symmetry": "Au (∥ c)", "relative_intensity": 37, "raman_active": false, "kinetic_energy": "Ta 57%, O 33%"}, {"frequency_cm-1": 246, "symmetry": "Eu (⊥ c)", "relative_intensity": 71, "raman_active": false, "kinetic_energy": "Ta 56%, O 33%"}, {"frequency_cm-1": 384, "symmetry": "Eg", "relative_intensity": null, "raman_active": true, "kinetic_energy": "O 99%"}, {"frequency_cm-1": 386, "symmetry": "Bg", "relative_intensity": null, "raman_active": true, "kinetic_energy": "O 99%"}, {"frequency_cm-1": 527, "symmetry": "Eu (⊥ c)", "relative_intensity": 100, "raman_active": false, "kinetic_energy": "O 99%", "motion": "stretches Ta–O"}, {"frequency_cm-1": 530, "symmetry": "Au (∥ c)", "relative_intensity": 50, "raman_active": false, "kinetic_energy": "O 99%", "motion": "stretches Ta–O"}, {"frequency_cm-1": 580, "symmetry": "Ag", "relative_intensity": null, "raman_active": true, "kinetic_energy": "O 100%", "motion": "stretches Ta–O"}, {"frequency_cm-1": 580, "symmetry": "Bg", "relative_intensity": null, "raman_active": true, "kinetic_energy": "O 100%", "motion": "stretches Ta–O"}, {"frequency_cm-1": 821, "symmetry": "Ag", "relative_intensity": null, "raman_active": true, "kinetic_energy": "O 100%", "motion": "stretches Ta–O"}]}, "ground_state": {"method": "r²SCAN", "program": "our DFT code", "energy_above_hull_meV_per_atom": 0, "magnetic_order_without_4f_moments": "none"}, "notes_on_the_results": {"notes": ["The Born charges, as means over directions and each element's atoms, are 2.72 for Ba, 4.67 for Ho, 6.62 for Ta and −2.79 for O. A line's dipole needn't follow from the mean Born charges, since their principal values run from −4.48 to −1.94 for O.", "The lowest vibration at Γ, at 24 cm⁻¹, is too near zero to tell whether the crystal would distort.", "The remaining notes are on the crystal's structure and ground state.", "The ground state's band edges weren't searched for again with spin–orbit coupling, so its gap with that may be too wide."]}, "run_times": {"this_property": ["Our DFT code, r²SCAN DFPT Γ-point phonons, permittivity and Born charges with their ground state (10 atoms, 4×4×4 k-mesh, 4×4×4 k-mesh for the field's response in a reduced basis, 288-point k-mesh for the sum of the electric susceptibility): 2.9 min on 16 vCPUs (AMD EPYC)."]}}